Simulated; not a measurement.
{"formula": "CaLa3Mg", "space_group": "C2/m", "property": "relaxed structure and formation energy", "method": {"name": "r²SCAN", "program": "dft", "known_error": "On alloys and other crystals with few anions or none in our tests, it missed measured formation enthalpies by 0.05 eV per atom and volumes by 1.5% on average. Its competing phases and elements may have used any of our builds. Put on one zero, their energies agreed within 0.13 meV per atom in nine of ten, but about one magnetic run in fifty ended in another state."}, "notes": ["A learned potential took the relaxation's first steps, and DFT finished it. No distortion of lower symmetry was looked for, except any that an order of spins or orbitals brings, so the crystal may be unstable against one.", "The hull is built from a list of measured and predicted phases of these elements, in the same method. Most of those were relaxed by a learned potential and then loosely by DFT, which in a few left the potential's cell as it was.", "The states at the Fermi level are averaged over about 0.1 eV.", "A label such as La1 counts that element's sites, in the structure's order.", "The formation energy is relative to fcc Ca, double hcp La and hcp Mg.", "Our list of phases has no other structure of this formula, so none was compared.", "r²SCAN can give a metal moments that are too large, or that the real one lacks, and can choose the wrong order."], "caution": "Some of these results are doubtful; see the notes after them.", "values": {"formation_energy_eV_per_atom": -0.017, "energy_above_hull_meV_per_atom": 43, "cohesive_energy_eV_per_atom": 3.13, "band_gap_eV": 0.0, "states_at_fermi_level_per_eV_per_atom": 0.98, "unenhanced_sommerfeld_coefficient_mJ_per_K2_per_mol_of_atoms": 2.32, "density_g_per_cm3": 4.45, "volume_Å3_per_atom": 35.88, "magnetic_order": "antiferromagnetic", "kind_of_order_is_decided_in_this_method": false, "net_moment_μB_per_formula_unit": 0.0, "dimensions_of_bonding": 3, "is_polar": false, "nearest_neighbours_Å": {"Ca–Mg": 3.4, "La–Mg": 3.45, "La–La": 3.59}, "neighbours": {"Ca": "2 Mg at 3.40 Å (69° apart), 9 La at 3.82 to 4.12 Å and 2 Ca at 3.83 Å", "La1": "2 Mg at 3.54 Å, 7 La at 3.67 to 3.83 Å and 3 Ca (1 at 3.82 and 2 at 3.94 Å) [anticuboctahedron]", "La2": "4 Mg (2 at 3.45 and 2 at 3.47 Å), 5 La (2 at 3.59, 1 at 3.69 and 2 at 3.83 Å) and 3 Ca (2 at 3.86 and 1 at 4.12 Å)", "La3": "9 La at 3.67 to 3.97 Å and 3 Ca (1 at 3.82 and 2 at 3.95 Å) [anticuboctahedron]", "Mg": "2 Ca at 3.40 Å, 1 Mg at 3.44 Å and 6 La (2 at 3.45, 2 at 3.47 and 2 at 3.54 Å)"}, "lowest_mixture_of_other_formulas": [{"formula": "La4Mg", "space_group": "I4/mmm", "share_of_atoms": 0.714, "formation_energy_eV_per_atom": -0.065, "structure_is_from": "the Materials Project"}, {"formula": "Ca", "share_of_atoms": 0.171}, {"formula": "CaLaMg2", "space_group": "Fm-3m", "share_of_atoms": 0.114, "formation_energy_eV_per_atom": -0.12, "structure_is_from": "the Materials Project"}], "energy_above_that_mixture_meV_per_atom": 43}, "structure": {"cell": {"a": 14.114, "b": 3.83, "c": 13.357, "beta": 96.33}, "sites": [["Ca", "4i", 0.2231, 0, 0.2523], ["La", "4i", 0.034, 0, 0.6837], ["La", "4i", 0.1497, 0, 0.9453], ["La", "4i", 0.3617, 0, 0.5146], ["Mg", "4i", 0.4478, 0, 0.8775]], "relaxed_in": "r²SCAN", "before_relaxation": {"source": "a calculated one from the Alexandria database", "space_group": "C2/m", "cell": {"a": 13.911, "b": 3.799, "c": 13.392, "beta": 95.8}, "sites": [["Ca", "4i", 0.2256, 0, 0.2534], ["La", "4i", 0.0316, 0, 0.6854], ["La", "4i", 0.1499, 0, 0.9482], ["La", "4i", 0.3647, 0, 0.5184], ["Mg", "4i", 0.4466, 0, 0.8756]]}}, "notes_on_the_results": {"notes": ["The magnetic order is undecided, since the lowest states are too close to rank with confidence.", "In its magnetic order, a distortion shifts atoms by up to 0.03 Å, which is averaged out in the structure that is given."]}, "run_times": {"relaxation_and_ground_state": ["The learned potential PET-MAD, first guess at the structure, which DFT may not use (10 atoms): 9 s on 4 vCPUs (Intel Xeon).", "r²SCAN single point, 3 runs (10 atoms): from 16 s (96 k-points, light settings) to 69 s (36 k-points, spin-polarised) on 4 vCPUs (AMD EPYC), summing to 1.7 min.", "r²SCAN single point, 35 runs (spin-polarised, light settings): from 16 s to 1.8 min (both of those: 10 atoms, 96 k-points) on 16 vCPUs (AMD EPYC), summing to 26 min.", "r²SCAN relaxation, 10 runs: from 19 s (10 atoms, 120 k-points, 6 steps) to 2.9 min (20 atoms, 160 k-points, spin-polarised, 2 steps) on 16 vCPUs (AMD EPYC), summing to 16 min.", "r²SCAN single point with band energies (20 atoms, 160 k-points, bands at 211 k-points, spin-polarised): 8.2 min on 16 vCPUs (AMD EPYC).", "Together these used 14 vCPU-hours."]}}